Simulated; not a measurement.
{"formula": "BiGaIr2S6", "space_group": "P2_1/m", "property": "point defect", "of": {"defect": "Mn on Ir's site", "site": ["Ir", "2e", 0.2516, 0.25, 0.7526]}, "method": {"name": "r²SCAN supercell at one k-point, searched from several starting structures in PBEsol, corrected for its size, and set against HSE06's band edges", "program": "VASP 6.6.1, with our DFT code for the band edges and the permittivity, and pydefect 0.10.1 for the correction", "known_error": "Twenty-nine levels of Ti to Cu, nearly all in tetrahedral semiconductors, were 0.2 eV from measured ones on average, but both in gaps of over 3.5 eV were 0.8 too high; formation energies were 0.5 eV off for Schottky and Frenkel pairs, nearly all in halides, and a like calculation of neutral oxygen vacancies was 0.8 eV off."}, "notes": ["Where Mn has a partly filled d or f shell, its levels are less sure, since r²SCAN misplaces such a shell. This method has missed carriers that trap themselves on low-spin Co in its oxides, so it may miss one on Ir here, and a level near a band edge may in truth be deeper.", "Only the nearest neighbours are listed, so longer bonds may be left out."], "caution": "Some of these results are doubtful; see the notes after them.", "structure": {"cell": {"a": 10.56, "b": 3.683, "c": 11.565, "beta": 116.24}, "sites": [["Bi", "2e", 0.0995, 0.25, 0.372], ["Ga", "2e", 0.6623, 0.25, 0.9211], ["Ir", "2e", 0.2516, 0.25, 0.7526], ["Ir", "2e", 0.4572, 0.25, 0.3532], ["S", "2e", 0.0499, 0.25, 0.7963], ["S", "2e", 0.2537, 0.25, 0.1446], ["S", "2e", 0.4587, 0.25, 0.7228], ["S", "2e", 0.6322, 0.25, 0.5699], ["S", "2e", 0.6399, 0.25, 0.107], ["S", "2e", 0.8554, 0.25, 0.3917]], "relaxed_in": "r²SCAN", "starting_structure": "a calculated one from the Open Quantum Materials Database"}, "values": {"host_band_gap_eV": 1.65, "stable_charges": [0, -1], "further_charges_may_be_stable": true, "transition_levels": [{"charges": "0/-1", "above_valence_band_eV": 0.61, "below_conduction_band_eV": 1.03}], "formation_energy_with_fermi_level_at_valence_band_top_eV": {"0": 0.3, "-1": 0.91}, "formation_energy_with_fermi_level_in_mid_gap_eV": 0.09, "growth_for_these_energies": {"favours_the_defect": "most", "chemical_potentials_from_elements_at_0_K_eV": {"Mn": -2.09, "Ir": -1.03}, "in_equilibrium_with": ["the phases into which the crystal would decompose, in its place", "solid BiGa₂S₄ from the Materials Project", "solid BiIr₄S₈ (structure by analogy)", "solid Bi₂S₃ from the Materials Project", "solid IrS₂ from the Materials Project", "solid MnGa₂S₄ from the Materials Project"]}, "unpaired_electrons": {"0": 4, "-1": 5}, "capture_of_a_carrier": {"charge_before": 0, "captures": "electron", "zero_phonon_line_eV": 1.03, "relaxation_energy_eV": 0.26, "mean_phonon_energy_meV": 29, "huang_rhys_factor": null, "classical_barrier_to_nonradiative_capture_eV": null, "emission_peak_if_radiative_eV": 0.77, "emission_width_at_300_K_eV": 0.29}}, "ground_state": {"method": "r²SCAN", "program": "our DFT code", "energy_above_hull_meV_per_atom": 28, "magnetic_order": "none"}, "notes_on_the_results": {"notes": ["Charges from +4 to −2 were calculated, in a supercell of 60 atoms whose images lie 10.6 Å apart. There, at one mean-value k-point, away from Γ, VASP relaxed 39 defect structures with PBEsol, and then, with r²SCAN, the best at each charge that the defect held. A relaxation stops, often at its first step in the second functional, once it is predicted to gain under 4 meV more in the first or 8 meV in the second, and that gain is counted. One that runs out of steps may have up to 50 meV left. The size correction (after Kumagai and Oba) uses a static permittivity of 13 to 26 by axis. Of two sites it is on the one that is lowest at a charge of +4, by 0.28 eV in PBEsol. Its other charges were started only there, and on another site its levels may differ.", "Aligned by the mean electrostatic potential, HSE06's valence-band top lies 0.45 eV below r²SCAN's, and its conduction-band bottom 0.24 eV above r²SCAN's, whose gap is 0.96 eV with the supercell's settings. These values leave out spin–orbit coupling, which narrows the ground state's gap by 0.07 eV. Unless it is said below, a deep level stays put while those edges move, so its depth changes by that edge's shift.", "At a charge of +1, with three unpaired electrons and 84% of the atoms' spin on one Mn, it has 6 S at 2.38 to 2.45 Å, where Ir had 6 S at 2.36 to 2.41 Å. At a charge of 0, with four unpaired electrons and 92% of the atoms' spin on one Mn, it has 6 S at 2.38 to 2.57 Å, where Ir had 6 S at 2.36 to 2.41 Å. At a charge of −1, with five unpaired electrons and 94% of the atoms' spin on one Mn, it has 6 S at 2.45 to 2.62 Å, where Ir had 6 S at 2.36 to 2.41 Å.", "These energies put the crystal 28 meV per atom above its competing phases of other formulas, which is within the functional's error, so it is taken as level with them, which narrows the chemical potentials' range or fixes them.", "At a charge of 0 the defect can capture an electron from the conduction-band bottom, which frees 1.03 eV. The atoms then move, by 2.5 amu^½ Å in mass-weighted distance, and give 0.26 eV to phonons, so the emission peaks at 0.77 eV. Of that relaxation, 0.06 eV is the correction for the cell's size, mostly for the ions' polarisation beyond it. The motion and its forces are only those within the cell. By the forces that set off that motion, the phonons' mean energy is 29 meV. That makes the band 0.20 eV wide at half its height in the cold, and 0.29 eV at 300 K. The classical barrier to capture and the Huang–Rhys factor are too sensitive to the small forces that were left on the initial structure to be given. Any error in HSE06's gap passes into these energies. Stiff modes rule the phonons' mean energy, so a Huang–Rhys factor made from it would be a lower bound. This isn't the light of a transition within Mn's own d or f shells, which wasn't calculated. In our tests in GaN, this method's emission peaks were 0.15 to 0.9 eV too low.", "The energy at a charge of +1 turns on whether one of its orbitals shifts with a band edge from r²SCAN to HSE06, so neither that nor its levels are settled. Whether a charge more positive than 0 is stable isn't known, since that turns on an energy that this method can't give.", "These numbers aren't settled, and are only for information. With the Fermi level at the valence-band top, the formation energy came out at 3.00 eV at a charge of +2 and 0.20 eV at +1. Counted from the valence-band top, the runs put the level (+1/0) at 0.10 eV.", "With the Fermi level at the valence-band top, the formation energy is 4.31 eV at a charge of −2. By these runs that charge is never stable, and in a larger cell the defect may not keep it.", "Elemental Mn is taken as antiferromagnetic, body-centred cubic δ-Mn. That came out below α-Mn, the real form at room temperature, in the collinear magnetic orders that we calculated. With the Fermi level less than 0.73 eV below the conduction-band bottom its energy is below zero, so it would form until it had pushed the Fermi level back.", "The remaining notes are on the crystal's structure and ground state.", "Spin–orbit coupling narrows the gap in r²SCAN little, if at all. In our tests on such compounds of Pb, Bi or Po, that gap was typically 20 to 30% narrower than HSE06's, which may itself be too wide."]}, "run_times": {"this_property": ["Our DFT code, r²SCAN single point (20 atoms, 24 k-points): 22 s on 4 vCPUs (AMD EPYC).", "Our DFT code, r²SCAN single point (20 atoms, 100 k-points): 16 s on 16 vCPUs (AMD EPYC).", "Our DFT code, HSE06 single point with band energies (20 atoms, 48 k-points, bands at 4 k-points): 3.1 min on 32 vCPUs (AMD EPYC).", "Our DFT code, r²SCAN single point with band energies (20 atoms, 70 k-points, bands at 4 k-points): 10 s on 16 vCPUs (AMD EPYC).", "Our DFT code, r²SCAN DFPT Γ-point phonons, permittivity and Born charges with their ground state (20 atoms, 70 k-points, further k-points of its own for the field's response): 3.5 min on 16 vCPUs (AMD EPYC).", "pydefect, finite-size charge corrections, 42 runs: 2 to 4 s each on 4 vCPUs (AMD EPYC), summing to 1.9 min.", "Its runs, timed or not, include those on the perfect crystal, and any on an element, but not those behind its hull of competing phases."]}}